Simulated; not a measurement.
{"formula": "PbFe2PaO8", "space_group": "I-4m2", "property": "Bader charges", "method": {"name": "r²SCAN+U (U = 2.5 eV on Fe), with Bader's analysis of the density", "program": "our DFT code", "known_error": "In our tests on over 100 crystals, our DFT code's and VASP's mean charges of an element differed by 0.01 e in the median, and by about 0.3 e at most, in perchlorates, where our DFT code's match a calculation with all the electrons."}, "notes": ["A Bader charge is not an oxidation state: in a salt it's usually smaller, and in an alloy it also counts how the atoms share the space.", "Our own script averages the atoms' charges, and gives any maximum of the density on a bond between two like atoms of a non-metal or metalloid to those atoms.", "Electrons between the atoms, as in an electride, count as an atom's unless the density has a maximum there.", "The values leave out spin–orbit coupling.", "The remaining notes are on the crystal's structure and ground state.", "Few compounds of Pa have been made, so a missing competing phase is likelier than usual.", "r²SCAN+U can choose the wrong magnetic order, or give one to a crystal that really has none."], "caution": "The crystal's structure or ground state is in some doubt; see the notes after the results.", "structure": {"cell": {"a": 6.847, "c": 6.768}, "sites": [["Pb", "2a", 0, 0, 0], ["Fe", "2b", 0, 0, 0.5], ["Fe", "2c", 0, 0.5, 0.25], ["Pa", "2d", 0, 0.5, 0.75], ["O", "8i", 0.1908, 0, 0.3109], ["O", "8i", 0.3128, 0, 0.9446]], "relaxed_in": "r²SCAN+U (U = 2.5 eV on Fe)", "starting_structure": "a calculated one from the Alexandria database"}, "values": {"mean_charges_e": {"Pb": 2.2, "Fe": 1.86, "Pa": 3.07, "O": -1.12}, "mean_basin_volumes_Å3": {"Pb": 13.3, "Fe": 9.7, "Pa": 14.5, "O": 13.9}}, "ground_state": {"method": "r²SCAN+U", "program": "our DFT code", "energy_above_hull_meV_per_atom": 181, "magnetic_order": "ferrimagnetic"}, "notes_on_the_results": {"notes": ["The remaining notes are on the crystal's structure and ground state.", "Its opposed Fe moments are equal, as in an antiferromagnet, and it counts as ferrimagnetic only because no symmetry relates their sites.", "The ground state's Fermi level lies about 0.5 eV below a gap of about 0.4 eV, with 1 hole between them for every 12 atoms.", "The crystal comes out as a metal with its U, which suits insulators: a U favours moments, and an order of charges or orbitals that would open a gap can be missed."]}, "run_times": {"this_property": ["Our DFT code, r²SCAN+U single point with Bader charges (12 atoms, 500 k-points, spin-polarised): 24 s on 16 vCPUs (Intel Xeon)."]}}